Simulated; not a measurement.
{"material": "Ir(111) on Mo₅Si₃(101) (W₅Si₃ structure)", "family": "metal films on ceramics with which they would react", "design": {"metal": "Ir(111)", "substrate": "Mo5Si3(101)"}, "interface": "Ir(111) on Mo₅Si₃(101) (W₅Si₃ structure)", "metal_structure": "fcc", "model": "A clean film on a clean face, at 0 K. It is strained to a common cell with at least six of its atoms to a layer, and never to a smaller one or a multiple of that, even where the two lattices match, so it usually meets the face at many different sites. The work of adhesion is the work to part them, or twice the metal's surface energy if that is less. The contact angle follows from it by the Young–Dupré equation.", "method": "r²SCAN+rVV10 with PAW at 450 eV, in the DFT code. The learned potential PET-MAD searched for the face's reconstruction and the film's placing, and DFT relaxed the lowest that it found, with the ceramic's lower half held and the film's outer layers rigid. There is no dipole correction. Each material's crystal and surface energy, and an insulator's band edges, were calculated once beforehand, and aren't among this design's timed runs.", "check_against_measurements": {"summary": "This method failed its check. On 45 pairs that would react, changes in the work of adhesion were 1.3 J/m² from those of liquid drops, mostly read at second hand, where 0.45 was allowed and predicting none gives 0.94. Under half of the large changes had the right sign. The drops' works were divided by 0.78, for temperature. A real drop lies on the products of its reaction, while this film lies on the unreacted crystal. The angle was not scored, and the height and any barrier are unchecked.", "properties": {}}, "work_of_adhesion_J_per_m2": 5.23, "work_to_part_J_per_m2": 5.23, "work_to_part_before_sides_relax_J_per_m2": 5.65, "work_to_part_by_PET_MAD_J_per_m2": 4.44, "given_back_as_sides_relax_J_per_m2": {"film": 0.18, "ceramic": 0.24}, "contact_angle_degrees": 37, "metal_surface_energy_J_per_m2": 2.91, "ceramic_surface_energy_mean_of_both_faces_J_per_m2": 2.74, "first_layer_above_highest_ceramic_atom_angstrom": 1.92, "first_layer_to_nearest_ceramic_atom": {"Ir–Mo": {"least_angstrom": 2.58, "mean_angstrom": 2.74, "film_atoms": 8, "film_atoms_near_the_least": 7, "near_means_within_angstrom": 0.35}, "Ir–Si": {"least_angstrom": 2.39, "mean_angstrom": 2.6, "film_atoms": 8, "film_atoms_near_the_least": 7, "near_means_within_angstrom": 0.35}}, "in_the_top_angstrom_of_a_cell_of_the_bare_face": "4 Mo and 3 Si", "area_angstrom2": 52.0, "film_principal_strains": [0.0249, -0.0047], "angle_as_laid_between_film_shortest_in_plane_bond_and_face_shortest_repeat_degrees": 19.0, "k_mesh": [4, 4, 1], "crystals": ["Mo₅Si₃ is indexed in I4/mcm, with a = 9.626 Å, c = 4.884 Å, as DFT relaxed it. It started from the Crystallography Open Database's entry 1537674, which PET-MAD relaxed first."], "structure_relaxed_by_PET_MAD": {"cell_angstrom": [[-0.825, 7.184, 0.0], [-7.231, 0.0, 0.0], [0.0, 0.0, 26.827]], "elements": ["Mo", "Si", "Mo", "Mo", "Si", "Mo", "Si", "Mo", "Mo", "Si", "Mo", "Mo", "Si", "Mo", "Si", "Mo", "Mo", "Si", "Mo", "Mo", "Si", "Mo", "Si", "Mo", "Mo", "Si", "Mo", "Mo", "Si", "Mo", "Si", "Mo", "Ir", "Ir", "Ir", "Ir", "Ir", "Ir", "Ir", "Ir", "Ir", "Ir", "Ir", "Ir", "Ir", "Ir", "Ir", "Ir", "Ir", "Ir", "Ir", "Ir", "Ir", "Ir", "Ir", "Ir", "Ir", "Ir", "Ir", "Ir", "Ir", "Ir", "Ir", "Ir"], "positions_angstrom": [[-7.017, 2.797, 5.5], [-3.649, 5.387, 5.701], [-1.574, 6.907, 6.023], [-6.172, 5.315, 5.846], [-2.145, 1.884, 5.702], [-4.429, 2.996, 6.24], [-5.647, 0.743, 6.118], [-1.568, 4.274, 6.687], [-3.411, 0.226, 7.247], [-6.493, 3.684, 7.829], [-0.509, 1.484, 7.934], [-6.899, 6.184, 8.036], [-2.848, 2.569, 8.097], [-4.238, 4.809, 8.265], [-2.25, 6.298, 8.513], [-5.225, 1.771, 8.852], [-1.371, 4.139, 9.547], [-5.19, 6.839, 9.926], [-2.356, 1.129, 10.141], [-7.76, 6.86, 10.351], [-3.702, 3.324, 10.321], [-5.969, 4.42, 10.327], [-7.27, 2.19, 10.409], [-3.232, 5.742, 11.101], [-5.059, 1.719, 11.746], [-1.346, 5.362, 12.639], [-2.318, 2.903, 12.373], [-0.452, 0.768, 12.514], [-4.522, 4.195, 12.682], [-6.13, 6.225, 12.462], [-3.065, 0.419, 12.699], [-6.961, 3.463, 12.607], [-10.499, 5.647, 14.668], [-12.52, 7.465, 14.695], [-7.87, 6.541, 14.658], [-11.928, 10.125, 14.638], [-14.52, 9.187, 14.665], [-9.942, 8.368, 14.671], [-13.93, 11.924, 14.699], [-9.342, 11.035, 14.717], [-8.962, 5.35, 16.93], [-10.98, 7.143, 16.921], [-13.585, 6.243, 16.956], [-10.38, 9.84, 16.953], [-12.995, 8.94, 16.95], [-8.372, 8.039, 16.939], [-12.402, 11.623, 16.928], [-15.008, 10.72, 16.95], [-7.415, 5.054, 19.114], [-9.429, 6.85, 19.114], [-12.038, 5.952, 19.114], [-8.834, 9.544, 19.114], [-11.443, 8.646, 19.114], [-14.052, 7.748, 19.114], [-10.848, 11.341, 19.114], [-13.457, 10.442, 19.114], [-10.497, 5.653, 21.328], [-12.511, 7.449, 21.328], [-7.888, 6.551, 21.328], [-11.916, 10.143, 21.328], [-14.525, 9.245, 21.328], [-9.902, 8.347, 21.328], [-13.93, 11.939, 21.328], [-9.308, 11.041, 21.328]]}, "structure_relaxed_by_DFT": {"cell_angstrom": [[-0.825, 7.184, 0.0], [-7.231, 0.0, 0.0], [0.0, 0.0, 26.827]], "elements": ["Mo", "Si", "Mo", "Mo", "Si", "Mo", "Si", "Mo", "Mo", "Si", "Mo", "Mo", "Si", "Mo", "Si", "Mo", "Mo", "Si", "Mo", "Mo", "Si", "Mo", "Si", "Mo", "Mo", "Si", "Mo", "Mo", "Si", "Mo", "Si", "Mo", "Ir", "Ir", "Ir", "Ir", "Ir", "Ir", "Ir", "Ir", "Ir", "Ir", "Ir", "Ir", "Ir", "Ir", "Ir", "Ir", "Ir", "Ir", "Ir", "Ir", "Ir", "Ir", "Ir", "Ir", "Ir", "Ir", "Ir", "Ir", "Ir", "Ir", "Ir", "Ir"], "positions_angstrom": [[-7.017, 2.797, 5.5], [-3.649, 5.387, 5.701], [-1.574, 6.907, 6.023], [-6.172, 5.315, 5.846], [-2.145, 1.884, 5.702], [-4.429, 2.996, 6.24], [-5.647, 0.743, 6.118], [-1.568, 4.274, 6.687], [-3.411, 0.226, 7.247], [-6.493, 3.684, 7.829], [-0.509, 1.484, 7.934], [-6.899, 6.184, 8.036], [-2.848, 2.569, 8.097], [-4.238, 4.809, 8.265], [-2.25, 6.298, 8.513], [-5.225, 1.771, 8.852], [-1.392, 4.139, 9.561], [-5.209, 6.819, 9.9], [-2.38, 1.102, 10.123], [-7.79, 6.821, 10.36], [-3.703, 3.31, 10.305], [-5.958, 4.401, 10.318], [-7.298, 2.175, 10.402], [-3.268, 5.712, 11.149], [-5.072, 1.705, 11.741], [-1.348, 5.364, 12.64], [-2.33, 2.892, 12.351], [-0.463, 0.792, 12.516], [-4.543, 4.166, 12.693], [-6.152, 6.212, 12.399], [-3.064, 0.418, 12.711], [-6.986, 3.487, 12.557], [-10.52, 5.694, 14.46], [-12.564, 7.49, 14.654], [-7.87, 6.576, 14.635], [-11.936, 10.145, 14.653], [-14.544, 9.227, 14.635], [-9.949, 8.419, 14.653], [-13.964, 11.942, 14.666], [-9.344, 11.056, 14.689], [-8.985, 5.394, 16.857], [-10.992, 7.166, 16.856], [-13.588, 6.286, 16.897], [-10.399, 9.885, 16.898], [-13.005, 8.985, 16.887], [-8.394, 8.068, 16.895], [-12.401, 11.677, 16.86], [-15.027, 10.75, 16.903], [-7.426, 5.094, 19.047], [-9.44, 6.89, 19.047], [-12.049, 5.992, 19.047], [-8.845, 9.585, 19.047], [-11.454, 8.687, 19.047], [-14.063, 7.788, 19.047], [-10.859, 11.381, 19.047], [-13.468, 10.483, 19.047], [-10.508, 5.693, 21.26], [-12.522, 7.489, 21.26], [-7.899, 6.591, 21.26], [-11.927, 10.183, 21.26], [-14.536, 9.285, 21.26], [-9.913, 8.387, 21.26], [-13.941, 11.979, 21.26], [-9.318, 11.081, 21.26]]}, "notes_on_the_results": {"warnings": ["By PET-MAD's energies of known phases, these two would react, by 0.32 eV an atom. This is their contact before any new phase has grown."]}, "run_times": ["search of a film's placings with PET-MAD (64 atoms): 83 s on 16 vCPUs (AMD EPYC).", "r²SCAN+rVV10 relaxation of a slab, 5 runs (32 to 64 atoms): 48 to 272 s each on 16 vCPUs (Intel Xeon)."]}